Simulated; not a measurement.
{"formula": "LaYRuCu", "space_group": "F-43m", "property": "optical response and colour of a metal", "method": {"name": "r²SCAN", "program": "dft", "known_error": "In our tests on 21 metals, its reflectance near 633 nm missed the measured one by 4 percentage points in the median, but by 19 to 28 in copper, TiN and AuAl₂, and in an earlier test by 38 in VN."}, "notes": ["The spectrum is that of independent particles, without local fields or spin–orbit coupling. The free electrons' damping isn't calculated, but taken as 0.1 eV. The transitions between bands are smeared by 0.1 eV, and their lifetimes, which would smooth peaks and dips, are left out.", "A reflectance is a flat surface's at normal incidence, and the colour is that of its mirror reflection in daylight. They and ε are means over polarisations. The film is free-standing and has that mean ε, and the sunlight is AM1.5G. The sphere is far smaller than the wavelength, and a value for a range is a mean over photon energy. The dip is the lowest clear local minimum from 390 to 750 nm, and its place is only rough.", "r²SCAN puts the filled d bands of Cu too high, so any transitions from them begin too low, in a true metal by some tenths of an eV. r²SCAN misplaces the f levels of La, so the transitions from or to them are unreliable.", "The lowest plasmon is taken as the first energy at which ε₁ rises through zero with an ε₂ under 2, or under 5 if that zero is sharp. The strongest peak of energy loss can lie far higher. Over 8 eV ε₁ often grazes zero, so the plasmon can be many eV wide, and another zero could have counted. Its energy hasn't been tested against measurement."], "values": {"unscreened_plasma_energy_of_free_electrons_eV": 4.68, "lowest_plasmon_eV": 11.31, "interband_onset_eV": null, "reflectance_percent": {"450 nm": 46, "550 nm": 52, "633 nm": 55, "650 nm": 55}, "permittivity_at_633_nm": {"ε1": -1.1, "ε2": 20}, "dip_in_reflectance": {"wavelength_nm": 430, "reflectance_percent": 42}, "interband_ε2": {"0.5 eV": 20, "0.75 eV": 36, "1 eV": 56, "1.25 eV": 24, "1.5 eV": 17, "2 eV": 20, "3 eV": 15, "5 eV": 7.0}, "plasmonic_quality_−ε1/ε2_at_633_nm": 0.05, "colour_CIELAB": {"L*": 78, "a*": 0, "b*": 6, "C*": 6}, "sunlight_absorbed_by_an_opaque_piece_percent": 42, "daylight_through_a_10_nm_film_percent": 26, "absorption_of_a_small_sphere_in_water_um2_per_um3": {"400 to 700 nm": 16, "700 to 1350 nm": 5.8}, "mean_interband_ε2_from_800_to_2500_nm": 32}, "structure": {"cell": {"a": 7.016}, "sites": [["La", "4a", 0, 0, 0], ["Y", "4b", 0.5, 0.5, 0.5], ["Ru", "4c", 0.25, 0.25, 0.25], ["Cu", "4d", 0.75, 0.75, 0.75]], "relaxed_in": "r²SCAN", "starting_structure": "a calculated one from the Alexandria database"}, "ground_state": {"method": "r²SCAN", "program": "dft", "energy_above_hull_meV_per_atom": 94, "magnetic_order": "none"}, "notes_on_the_results": {"notes": ["The mean ε₁ first rises through zero at 0.68 eV, but with an ε₂ of 34 that is too damped to count as a plasmon. The lowest zero that is sharp, or has little loss, is the plasmon at 11.31 eV.", "Up to 8 eV, the mean ε₂ of the transitions between bands has local peaks of 58 at 1.0 eV and 16 at 3.2 eV. It is already over 1 at 0.3 eV, the lowest energy that is looked at, so no onset is given. A clear window, in which it stays under 1 just above the plasmon, is looked for only where the plasmon lies under 5 eV.", "Between 0.5 and 5 eV, a small sphere of it in water absorbs with its most prominent peak at 2.80 eV, where its cross-section for each volume is 23 μm² per μm³ and ε is 0.26 + 12i. By 5 eV that cross-section has risen further, to 73. The sphere's plasmon needs ε₁ near −3.5 and a small ε₂."]}, "run_times": {"this_property": ["r²SCAN single point with independent-particle optics (4 atoms, 9×9×9 k-mesh, 78 bands, k·p interpolation between the k-points): 26 s on 4 vCPUs (AMD EPYC)."]}}